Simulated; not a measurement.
{"formula": "BiMn(BO3)2", "space_group": "P-1", "property": "dielectric response", "method": {"name": "r²SCAN+U (U = 1.7 eV on Mn) finite displacements for the vibrations and the Born charges, by forces and Berry phases, and HSE06 perturbation theory for the electronic permittivity, at 0 K, in its magnetic order", "program": "dft", "known_error": "In our tests of this method on magnetic insulators in which HSE06 gave a value, most of them with a U, the electronic permittivity was typically 5% from the measured one (12 crystals, whose mean errors reached 10%), and the static one typically 7% (15, many measured at room temperature, whose mean errors reached 21%)."}, "notes": ["Perturbation theory here doesn't take r²SCAN with spin, so the electronic permittivity is HSE06's, on the same structure.", "The indices and the reflectance, at normal incidence, hold well below the gap and above the vibrations, and the polarisability is by Clausius and Mossotti's relation. A single permittivity is a mean over directions, and the single index and the reflectance follow from the mean electronic permittivity. The principal indices are listed lowest first, and the birefringence is their spread.", "Tensors have x along a and y in the plane of a and b, and a Born tensor is that of the atom at its site's listed position, with a row for each direction of the field. An element's sites are numbered in the structure's order.", "The listed frequencies are harmonic, at Γ and transverse, with each degenerate set given once. Stability away from Γ wasn't calculated.", "The values leave out spin–orbit coupling.", "The remaining notes are on the crystal's structure and ground state.", "In our tests on oxides, the gap in r²SCAN with a U missed measured ones by 0.5 eV on average, and was about as often too wide as too narrow.", "r²SCAN+U can choose the wrong magnetic order, or give one to a crystal that really has none.", "With a U, an order of the d orbitals can distort a crystal far more than it really does."], "caution": "Some of these results are doubtful; see the notes after them.", "structure": {"cell": {"a": 4.756, "b": 4.885, "c": 5.881, "alpha": 90.99, "beta": 111.99, "gamma": 117.88}, "sites": [["Bi", "1a", 0, 0, 0], ["Mn", "1g", 0, 0.5, 0.5], ["B", "2i", 0.4861, 0.2521, 0.7189], ["O", "2i", 0.2179, 0.4881, 0.2813], ["O", "2i", 0.22, 0.2963, 0.7231], ["O", "2i", 0.4629, 0.9671, 0.7385]], "relaxed_in": "r²SCAN+U (U = 1.7 eV on Mn)", "starting_structure": "a calculated one from the Alexandria database"}, "values": {"static_permittivity": 18.3, "electronic_permittivity": 4.42, "ionic_permittivity": 13.8, "refractive_index": 2.1, "principal_refractive_indices": [1.97, 2.128, 2.201], "birefringence": 0.231, "reflectance_below_the_gap": 0.126, "electronic_polarisability_Å3_per_formula_unit": 13.8, "static_permittivity_tensor": [[18.9, -1.5, -0.1], [-1.5, 15.5, -1.0], [-0.1, -1.0, 20.3]], "electronic_permittivity_tensor": [[4.67, -0.22, -0.03], [-0.22, 4.42, -0.36], [-0.03, -0.36, 4.16]], "born_charges_e": [{"site": "Bi", "mean": 4.92, "tensor": [[4.78, -0.26, 0.1], [-0.18, 4.66, -0.52], [0.13, -0.11, 5.32]]}, {"site": "Mn", "mean": 3.53, "tensor": [[3.68, 0.08, -0.03], [-0.72, 3.17, -0.21], [0.13, -0.47, 3.75]]}, {"site": "B", "mean": 2.3, "tensor": [[3.29, -0.12, 0.03], [0.12, 3.05, -0.08], [0.24, -0.37, 0.55]]}, {"site": "O1", "mean": -2.13, "tensor": [[-2.2, -0.46, 0.85], [-0.41, -2.44, -0.61], [0.69, -0.38, -1.74]]}, {"site": "O2", "mean": -2.2, "tensor": [[-2.82, 0.08, -0.08], [0.19, -2.04, 1.07], [-0.25, 0.92, -1.75]]}, {"site": "O3", "mean": -2.19, "tensor": [[-2.5, 0.59, -0.83], [0.55, -2.49, -0.02], [-0.81, 0.12, -1.59]]}], "infrared_active_frequencies_cm-1": [88, 120, 138, 163, 210, 236, 268, 376, 410, 596, 626, 713, 939, 1160, 1257], "permittivity_that_each_adds": [3.06, 2.07, 2.95, 0.69, 0.11, 1.52, 0.6, 1.08, 0.75, 0.07, 0.05, 0.17, 0.01, 0.38, 0.31], "other_optical_frequencies_cm-1": [186, 221, 269, 321, 353, 439, 610, 624, 734, 937, 1166, 1299], "highest_polar_longitudinal_frequency_cm-1": 1386}, "ground_state": {"method": "r²SCAN+U", "program": "dft", "energy_above_hull_meV_per_atom": 23, "magnetic_order": "antiferromagnetic"}, "notes_on_the_results": {"notes": ["Of the 13.8 that the ions add to the mean permittivity, 3.06 comes from the vibration at 88 cm⁻¹ (kinetic energy 59% O and 29% Bi), 2.95 from that at 138 cm⁻¹ (48% O and 38% Bi) and 2.07 from that at 120 cm⁻¹ (43% Bi, 29% O and 23% Mn). The polar vibrations' mean frequency, weighted by what each adds and taken over inverse squares, is 134 cm⁻¹.", "The lowest optical vibration's kinetic energy is 59% O and 29% Bi, and the highest one's 74% B and 26% O.", "Where the gap without exact exchange is narrow or closed, as it is here, HSE06's electronic permittivity can be far off.", "The structure's symmetry forbids piezoelectricity.", "For comparison, the crystal was relaxed again and calculated wholly in PBEsol, with a U of 3.9 eV on Mn. Its volume there is 0.2% smaller. Its gap on the k-mesh is then 0.86 eV. That gives a mean electronic permittivity of 5.50 and a static one of 19.0, with the lowest vibration at 80 cm⁻¹. That relaxation, and any run in PBEsol with phonons or Berry phases, count in this record's times, but not in its values.", "The remaining notes are on the crystal's structure and ground state.", "The crystal's relaxation began in space group R-3 with 10 atoms in the primitive cell, and didn't keep that symmetry."]}, "run_times": {"this_property": ["r²SCAN+U finite-difference Γ-point phonons with their ground state (20 atoms, 120 k-points, spin-polarised): 6.7 min on 16 vCPUs (Intel Xeon).", "r²SCAN+U single point with Berry-phase polarisation, 31 runs (20 atoms, 240 k-points, spin-polarised): 28 to 87 s each on 16 vCPUs, summing to 34 min.", "HSE06 single point (20 atoms, 45 k-points, spin-polarised): 7.8 min on 16 vCPUs (Intel Xeon).", "HSE06 DFPT permittivity and Born charges with their ground state (20 atoms, 45 k-points, further k-points of its own for the field's response, spin-polarised): 9.2 min on 32 vCPUs (Intel Xeon).", "PBEsol+U single point, 4 runs (20 atoms, spin-polarised): from 7 s (24 k-points, light settings) to 15 s (48 k-points) on 4 vCPUs (AMD EPYC), summing to 47 s.", "PBEsol+U single point, 2 runs (20 atoms, 192 k-points, spin-polarised): 9 to 13 s each on 16 vCPUs (AMD EPYC).", "PBEsol+U search for the lowest filling of the orbitals, 2 runs (20 atoms, 18 k-points, spin-polarised, light settings): 9 to 10 s each on 4 vCPUs (AMD EPYC).", "PBEsol+U relaxation (20 atoms, 90 k-points, spin-polarised, 6 steps): 24 s on 16 vCPUs (AMD EPYC).", "PBEsol+U single point with band energies, 3 runs (20 atoms, 192 k-points, spin-polarised): from 16 s (bands at 29 k-points) to 26 s (bands at 293 k-points) on 16 vCPUs (AMD EPYC), summing to 60 s.", "PBEsol+U DFPT Γ-point phonons, permittivity and Born charges with their ground state (20 atoms, 120 k-points, further k-points of its own for the field's response, spin-polarised): 4.8 min on 16 vCPUs (Intel Xeon).", "Together these used 20 vCPU-hours."]}}